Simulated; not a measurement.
{"formula": "Ca3Ru2Ga9", "space_group": "Immm", "property": "relaxed structure and formation energy", "method": {"name": "r²SCAN", "program": "dft", "known_error": "On alloys and other crystals with few anions or none in our tests, it missed measured formation enthalpies by 0.05 eV per atom and volumes by 1.5% on average. Its competing phases and elements may have used any of our builds. Put on one zero, their energies agreed within 0.13 meV per atom in nine of ten, but about one magnetic run in fifty ended in another state."}, "notes": ["A learned potential took the relaxation's first steps, and DFT finished it. No distortion of lower symmetry was looked for, except any that an order of spins or orbitals brings, so the crystal may be unstable against one.", "The hull is built from a list of measured and predicted phases of these elements, in the same method. Most of those were relaxed by a learned potential and then loosely by DFT, which in a few left the potential's cell as it was.", "In our tests the cohesive energies of 22 transition metals missed by 0.4 eV per atom on average, and a compound carries its elements' errors in proportion.", "The states at the Fermi level are averaged over about 0.1 eV.", "A label such as Ca1 counts that element's sites, in the structure's order.", "The formation energy is relative to fcc Ca, hcp Ru and α-Ga.", "Our list of phases has no other structure of this formula, so none was compared."], "structure": {"cell": {"a": 4.218, "b": 9.503, "c": 12.629}, "sites": [["Ca", "2a", 0, 0, 0], ["Ca", "4i", 0, 0, 0.2993], ["Ru", "4h", 0, 0.179, 0.5], ["Ga", "2d", 0.5, 0, 0.5], ["Ga", "8l", 0, 0.284, 0.128], ["Ga", "8l", 0, 0.3584, 0.3437]], "relaxed_in": "r²SCAN", "before_relaxation": {"source": "a calculated one from the Alexandria database", "space_group": "Immm", "cell": {"a": 4.253, "b": 9.66, "c": 12.682}, "sites": [["Ca", "2a", 0, 0, 0], ["Ca", "4i", 0, 0, 0.2981], ["Ru", "4h", 0, 0.1757, 0.5], ["Ga", "2d", 0.5, 0, 0.5], ["Ga", "8l", 0, 0.2862, 0.129], ["Ga", "8l", 0, 0.3593, 0.346]]}}, "values": {"formation_energy_eV_per_atom": -0.465, "energy_above_hull_meV_per_atom": 72, "cohesive_energy_eV_per_atom": 3.64, "band_gap_eV": 0.0, "states_at_fermi_level_per_eV_per_atom": 0.52, "unenhanced_sommerfeld_coefficient_mJ_per_K2_per_mol_of_atoms": 1.21, "density_g_per_cm3": 6.23, "volume_Å3_per_atom": 18.08, "magnetic_order": "none", "dimensions_of_bonding": 3, "is_polar": false, "nearest_neighbours_Å": {"Ga–Ga": 2.53, "Ru–Ga": 2.61, "Ca–Ru": 3.05, "Ca–Ga": 3.08}, "neighbours": {"Ca1": "12 Ga (4 at 3.15 and 8 at 3.19 Å), 4 Ru at 3.71 Å and 2 Ca at 3.78 Å", "Ca2": "2 Ru at 3.05 Å, 14 Ga at 3.08 to 3.46 Å and 1 Ca at 3.78 Å", "Ru": "8 Ga (2 at 2.61, 4 at 2.68 and 2 at 2.71 Å) and 2 Ca at 3.05 Å", "Ga1": "4 Ga at 2.61 Å, 4 Ru at 2.71 Å and 4 Ca at 3.30 Å", "Ga2": "4 Ga (2 at 2.53, 1 at 2.61 and 1 at 2.81 Å), 2 Ru at 2.68 Å and 4 Ca (2 at 3.08, 1 at 3.15 and 1 at 3.46 Å) [1 more Ga at 3.23 Å]", "Ga3": "4 Ga (2 at 2.53, 1 at 2.69 and 1 at 2.81 Å), 1 Ru at 2.61 Å and 5 Ca (2 at 3.09, 2 at 3.19 and 1 at 3.45 Å)"}, "shortest_distances_of_other_pairs_Å": {"Ru–Ru": 3.4}, "lowest_mixture_of_other_formulas": [{"formula": "CaGa2", "space_group": "P6_3/mmc", "share_of_atoms": 0.557, "formation_energy_eV_per_atom": -0.601, "structure_is_from": "the Materials Project"}, {"formula": "Ca2Ru5Ga9", "space_group": "I4/mmm", "share_of_atoms": 0.229, "formation_energy_eV_per_atom": -0.472, "structure_is_by_analogy": true}, {"formula": "RuGa2", "space_group": "Fddd", "share_of_atoms": 0.214, "formation_energy_eV_per_atom": -0.439, "structure_is_from": "the Materials Project"}], "energy_above_that_mixture_meV_per_atom": 72}, "notes_on_the_results": {"notes": ["No lower state came from starting with parallel or opposed spins."]}, "run_times": {"relaxation_and_ground_state": ["The learned potential PET-MAD, first guess at the structure, which DFT may not use (14 atoms): 15 s on 4 vCPUs (AMD EPYC).", "r²SCAN single point, 7 runs (14 atoms): from 14 s (135 k-points, light settings) to 72 s (135 k-points, spin-polarised, light settings) on 4 vCPUs (Intel Xeon), summing to 4.0 min.", "r²SCAN single point, 5 runs: from 11 s (14 atoms, 400 k-points) to 48 s (28 atoms, 90 k-points, spin-polarised, light settings) on 16 vCPUs, summing to 1.9 min.", "r²SCAN relaxation (14 atoms, 160 k-points, 5 steps): 13 s on 16 vCPUs (AMD EPYC).", "r²SCAN single point with band energies (14 atoms, 192 k-points, bands at 166 k-points): 18 s on 16 vCPUs (Intel Xeon).", "Together these used 55 vCPU-minutes."]}}